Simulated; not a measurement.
{"title": "SiH₃* → SiH₂* + H*, at two neighbouring top atoms (Si–SiH₃ and bare Si) on otherwise H-covered 4H-SiC(0001)", "sort": "decomposition of an adsorbed fragment", "process": "epitaxy on 4H-SiC from the vapour, or its doping, pretreatment or contamination", "equation": "SiH₃* → SiH₂* + H*", "surface": "H-covered 4H-SiC(0001): the face that ends in Si. Each dangling bond bears H, except at the reacting site. The site is two neighbouring top atoms (Si and Si), of which the first bears SiH₃ and the second nothing. What it costs to uncover a site isn't counted. In the equation, * marks a group on the surface.", "series": [{"series": "decomposition of an adsorbed fragment, as the reaction changes (crystal: 4H-SiC; face: (0001); cover of the other sites: H; site: two neighbouring top atoms; other atom's group: nothing)", "what_changes": "the reaction", "here": "SiH₃* → SiH₂* + H*, at two neighbouring top atoms (Si–SiH₃ and bare Si)"}, {"series": "decomposition of an adsorbed fragment, as the face changes (reaction: SiH₃* → SiH₂* + H*; crystal: 4H-SiC; cover of the other sites: H; other atom's group: nothing)", "what_changes": "the face", "here": "(0001), at two neighbouring top atoms (Si–SiH₃ and bare Si)"}], "method": {"slab": "The slab has 8 atomic layers, and was built at the bulk's r²SCAN+rVV10 lattice constants. Its lowest two layers are held, as is the underside's ending of H. The top's reconstruction and cover were chosen, and weren't tested against others. For this record DFT relaxed all but the 36 held atoms of the slab's 122 (Si₄₉C₄₈H₂₅), in a periodic cell of 10.65 by 10.65 Å at 120° (0.98 nm²) that is 25 Å high.", "dft": "Plane-wave PAW DFT in our DFT code, with a cutoff of 510 eV (around which the plane waves fade out), a 2×2 mesh of k-points shifted from Γ by 0.5 and 0.5 of a step, Gaussian smearing of 0.02 eV and a dipole correction. Structures were converged on r²SCAN+rVV10's own forces, to 0.03 eV/Å unless a doubt says otherwise, by our optimiser, in which a learned potential only chooses the next point. Each energy is then a single point with a search for lower electronic states, magnetic ones included. The values in HSE06-D3(BJ), rev-vdW-DF2 and RPBE are such single points on r²SCAN+rVV10's structures, and not those methods' own minima or saddles. RPBE has no dispersion term, so can put a state that dispersion binds, as it does a large adsorbed molecule, far too high.", "search": "Paths were searched with the potential PET-MAD (PET-MAD-S 1.6, learned from r²SCAN without spin), with D3(BJ) added. From 1 choice of reacting atoms it relaxed 95 poses with the bonds half made, tried to climb from 1 of them to saddles, and drove the bonds from 26 other starts, and found 26 paths, repeats included. One of the lowest paths was then tried in DFT. Each saddle has a negative curvature in DFT, and was followed down on both sides. A lower path, or another reaction altogether, may exist.", "clusters": "A value “on a cluster” is the slab's in HSE06-D3(BJ), plus the named method's less HSE06-D3(BJ)'s on C3H13Si3, which is cut from each structure around the reacting atoms, with H on its 10 cut bonds. A gas is its own cluster. Those runs are our DFT code's, all-electron and scalar-relativistic, with the functionals in x2c-TZVPPall with added diffuse functions, and with no counterpoise correction. CCSD(T) is on restricted Hartree–Fock orbitals, with a frozen core and frozen natural orbitals, in x2c-TZVPPall, and MP2 adds the step to x2c-QZVPPall with diffuse functions, without extrapolating. Whatever the cluster leaves out, such as most of a molecule's binding by dispersion, stays the hybrid's. As a test of the cut, the change from r²SCAN+rVV10 to HSE06-D3(BJ) in the barrier differs by 0.05 eV between cluster and slab, or 12% of that value.", "zero_point_terms": "They are harmonic, from the vibrations of 12 atoms at and around the reacting bonds, with all the others held. Each is for r²SCAN+rVV10's own states, and needn't suit a method whose value is between others.", "warnings": "The optimiser's points go through the program's interface for dynamics, which can warn of a trajectory's energy whenever the search jumps to an unrelated structure. A real change of electronic state at a given structure shows against its single point, and is then listed as a doubt."}, "known_errors": ["This sort of step missed our check against measurements. Against a barrier that we estimated from the measured lifetime of SiH₃ on Si(001) and an assumed prefactor, with zero-point terms added and the lowest of our mechanisms, r²SCAN+rVV10 was 0.34 eV too low (36% of its size). On the same structures the error was 0.34 eV (37%) in HSE06-D3(BJ), 0.53 eV (56%) in rev-vdW-DF2, 0.40 eV (43%) in RPBE.", "In 94 random steps of this kind, a second search with two to four times the tries found a path more than 0.1 eV lower, or one with no barrier, in 6, where barriers averaged 1.0 eV. Six slower ones hadn't ended, and neither search can find a mechanism that wasn't among its routes.", "On our structures, mostly of non-metals, VASP's single points repeated 133 of r²SCAN+rVV10's barriers to 0.008 eV on average (1% of their mean size), and 159 reaction energies to 0.012 eV (1%). A finer k-mesh moved such values by under 0.01 eV on average (under 1%), and by 0.17 eV at most.", "Energies are electronic ones, extrapolated to no smearing, with no zero-point, thermal or entropy terms and no spin–orbit coupling. They hold for this slab and coverage, and the slab's size wasn't varied for this case."], "reacting_bonds": {"site_and_mechanism": "the group's H moves to a surface Si atom that is two bonds from its site", "bonds_to_form": ["H122–Si1"], "bonds_to_break": ["Si119–H122"]}, "outcome": "One saddle was found on the path.", "values": [{"quantity": "barrier", "definition": "The energy of the saddle less that of the surface before the step.", "eV": {"r²SCAN+rVV10": 0.43, "CCSD(T) on a cluster": 0.55, "HSE06-D3(BJ)": 0.41, "rev-vdW-DF2": 0.39, "RPBE": 0.43, "ωB97M-V on a cluster": 0.5}, "agreement": "The slab's 3 methods with dispersion span 0.04 eV, or 9% of r²SCAN+rVV10's value.", "zero_point_term_to_add_eV": {"r²SCAN+rVV10": -0.1}}, {"quantity": "reverse barrier", "definition": "The energy of the saddle less that of the path's end.", "eV": {"r²SCAN+rVV10": 0.53, "CCSD(T) on a cluster": 0.76, "HSE06-D3(BJ)": 0.59, "rev-vdW-DF2": 0.45, "RPBE": 0.46, "ωB97M-V on a cluster": 0.74}, "agreement": "The slab's 3 methods with dispersion span 0.14 eV, or 26% of r²SCAN+rVV10's value.", "zero_point_term_to_add_eV": {"r²SCAN+rVV10": -0.08}}, {"quantity": "reaction energy", "definition": "The energy of the path's end less that of the surface before the step. It's negative where the step releases energy. The product is the minimum in which this path ends, and may not be the lowest.", "eV": {"r²SCAN+rVV10": -0.1, "CCSD(T) on a cluster": -0.21, "HSE06-D3(BJ)": -0.18, "rev-vdW-DF2": -0.07, "RPBE": -0.03, "ωB97M-V on a cluster": -0.24}, "agreement": "The slab's 3 methods with dispersion agree on the sign, and span 0.11 eV.", "zero_point_term_to_add_eV": {"r²SCAN+rVV10": -0.02}}], "rate_constants": {"about": "log₁₀ of rates in s⁻¹ over one saddle at one site, by harmonic transition-state theory. Each takes its method's energies, and r²SCAN+rVV10's quantum vibrations of the atoms that the zero-point terms cover, with those under 50 cm⁻¹ raised to that. The spread is that of the methods with dispersion. It isn't the whole error, since tunnelling, other paths, anharmonic motion and the other atoms' entropy are left out. None is given where a barrier is too low for the theory, or from a molecule that the method binds by under 3kT. They haven't been checked against measurements, and aren't rates of growth or etching.", "tables": [{"of": "From the surface before the step over the saddle.", "rates": [{"celsius": 1100, "log10_per_second": {"r²SCAN+rVV10": 11.4, "CCSD(T) on a cluster": 11.0, "HSE06-D3(BJ)": 11.5, "rev-vdW-DF2": 11.6, "RPBE": 11.4, "ωB97M-V on a cluster": 11.2}, "spread_in_decades": 0.6}, {"celsius": 1350, "log10_per_second": {"r²SCAN+rVV10": 11.7, "CCSD(T) on a cluster": 11.3, "HSE06-D3(BJ)": 11.7, "rev-vdW-DF2": 11.8, "RPBE": 11.7, "ωB97M-V on a cluster": 11.4}, "spread_in_decades": 0.5}, {"celsius": 1600, "log10_per_second": {"r²SCAN+rVV10": 11.8, "CCSD(T) on a cluster": 11.5, "HSE06-D3(BJ)": 11.9, "rev-vdW-DF2": 11.9, "RPBE": 11.8, "ωB97M-V on a cluster": 11.6}, "spread_in_decades": 0.4}]}, {"of": "Backwards from the path's end over the saddle.", "rates": [{"celsius": 1100, "log10_per_second": {"r²SCAN+rVV10": 10.7, "CCSD(T) on a cluster": 9.9, "HSE06-D3(BJ)": 10.5, "rev-vdW-DF2": 11.0, "RPBE": 11.0, "ωB97M-V on a cluster": 9.9}, "spread_in_decades": 1.1}, {"celsius": 1350, "log10_per_second": {"r²SCAN+rVV10": 11.0, "CCSD(T) on a cluster": 10.3, "HSE06-D3(BJ)": 10.8, "rev-vdW-DF2": 11.2, "RPBE": 11.2, "ωB97M-V on a cluster": 10.3}, "spread_in_decades": 0.9}, {"celsius": 1600, "log10_per_second": {"r²SCAN+rVV10": 11.2, "CCSD(T) on a cluster": 10.6, "HSE06-D3(BJ)": 11.0, "rev-vdW-DF2": 11.4, "RPBE": 11.4, "ωB97M-V on a cluster": 10.6}, "spread_in_decades": 0.8}]}]}, "notes": ["HSE06-D3(BJ)'s values, and those on a cluster that build on them, are less sure, since the program warned of the saddle (dispersion reference change)."], "states": {"about": "All of these are r²SCAN+rVV10's, unless a key names another method. An atom's number is its place in the cell, and a bonded neighbour is any atom within about 1.3 times the sum of the covalent radii, which at a saddle can be a mere contact. Energies count from the surface before the step, with any arriving gas far away. An imaginary wavenumber is from DFT's curvature along a direction that the optimiser's model gave, so its size is a lower limit. Stiff vibrations are the harmonic ones above 1300 cm⁻¹, of the atoms around the reacting bonds alone. Atoms' moments are Hirshfeld's. A slab's gap and edges are those of the whole thin slab at its k-points, surface states and underside included, so they aren't the material's own. Those points omit Γ, so they can overstate even the slab's gap, and serve only to compare states. The dipole is the whole cell's, and is positive where its positive end is on top.", "in_order": [{"state": "the surface before the step", "is": "a minimum", "energy_eV": 0.0, "lengths_Å": {"H122–Si1": 3.23, "Si119–H122": 1.49}, "stiff_vibrations_per_cm": [2199, 2226, 2232], "bonded_neighbours_Å": {"Si1": "C23 1.88, C15 1.88, C13 1.88", "Si119": "H120 1.48, H121 1.48, H122 1.49, Si5 2.38", "H122": "Si119 1.49"}, "bader_charges_e": {"Si1": 2.17, "Si119": 2.06, "H122": -0.68}, "moments_muB": {"cell": 1.0, "Si1": 0.56}, "gap_eV": {"r²SCAN+rVV10": 1.7, "HSE06-D3(BJ)": 2.12}, "band_edges_from_the_vacuum_eV": {"r²SCAN+rVV10": {"highest_filled": -5.21, "lowest_empty": -3.51}, "HSE06-D3(BJ)": {"highest_filled": -5.46, "lowest_empty": -3.34}}, "dipole_e_Å": -0.99}, {"state": "the path's start", "is": "a minimum", "energy_eV": 0.0, "lengths_Å": {"H122–Si1": 3.23, "Si119–H122": 1.49}}, {"state": "the saddle", "is": "a saddle", "energy_eV": 0.43, "lengths_Å": {"H122–Si1": 1.76, "Si119–H122": 1.83}, "angles_deg": {"Si119–H122–Si1": 134}, "imaginary_wavenumber_per_cm": 1001, "stiff_vibrations_per_cm": [2214, 2235], "bonded_neighbours_Å": {"Si1": "H122 1.76, C15 1.88, C13 1.89, C23 1.89", "Si119": "H120 1.48, H121 1.48, H122 1.83, Si5 2.35", "H122": "Si1 1.76, Si119 1.83"}, "bader_charges_e": {"Si1": 2.42, "Si119": 1.53, "H122": -0.48}, "moments_muB": {"cell": 1.0, "Si119": 0.36, "Si1": 0.27}, "gap_eV": {"r²SCAN+rVV10": 1.18, "HSE06-D3(BJ)": 1.53}, "dipole_e_Å": -0.94}, {"state": "the path's end", "is": "a minimum", "energy_eV": -0.1, "lengths_Å": {"H122–Si1": 1.49, "Si119–H122": 3.12}, "stiff_vibrations_per_cm": [2167, 2210, 2233], "bonded_neighbours_Å": {"Si1": "H122 1.49, C23 1.88, C13 1.88, C15 1.88", "Si119": "H120 1.48, H121 1.48, Si5 2.35", "H122": "Si1 1.49"}, "bader_charges_e": {"Si1": 2.86, "Si119": 1.27, "H122": -0.7}, "moments_muB": {"cell": 1.0, "Si119": 0.71}, "gap_eV": {"r²SCAN+rVV10": 1.96, "HSE06-D3(BJ)": 2.37}, "dipole_e_Å": -0.97}]}, "structures": {"about": "Positions in Å of the reacting groups and the atoms that hold them, with the vacuum along +z. The slab is periodic in its plane, so two bonded atoms may be printed a cell apart. The minima and saddles are r²SCAN+rVV10's.", "the path's start": "Si1 1.77 -0.01 15.21; Si5 1.78 3.07 15.30; C13 3.56 0.00 14.62; C15 0.88 1.54 14.63; C23 0.88 -1.55 14.62; Si119 1.78 2.95 17.68; H120 3.04 3.48 18.25; H121 0.64 3.70 18.27; H122 1.65 1.52 18.06", "the saddle": "Si1 1.77 0.02 15.26; Si5 1.78 3.06 15.26; C13 3.55 0.01 14.64; C15 0.88 1.54 14.59; C23 0.89 -1.53 14.64; Si119 1.83 2.43 17.52; H120 3.04 2.75 18.32; H121 0.62 2.65 18.34; H122 1.84 0.72 16.88", "the path's end": "Si1 1.77 -0.01 15.24; Si5 1.78 3.07 15.29; C13 3.55 0.00 14.63; C15 0.89 1.54 14.63; C23 0.89 -1.54 14.62; Si119 1.82 2.95 17.63; H120 2.99 3.57 18.32; H121 0.57 3.27 18.36; H122 1.76 -0.04 16.73"}, "run_times": ["relaxations with the learned potential PET-MAD and D3(BJ) (122 atoms): 40 s on 8 vCPUs (AMD EPYC).", "search for the step's paths with the learned potential PET-MAD and D3(BJ) (122 atoms): 732 s on 16 vCPUs (AMD EPYC).", "r²SCAN+rVV10 relaxation in our DFT code, with the learned potential PET-MAD choosing the steps (122 atoms): 275 s on 16 vCPUs (AMD EPYC).", "r²SCAN+rVV10 single point in our DFT code, with a search for lower electronic states, 4 runs (122 atoms): 103 to 177 s each on 16 vCPUs (AMD EPYC, Intel Xeon).", "r²SCAN+rVV10 search for saddles and their ends in our DFT code, with the learned potential PET-MAD choosing the steps (122 atoms): 846 s on 16 vCPUs (AMD EPYC).", "rev-vdW-DF2 single point in our DFT code, with a search for lower electronic states (122 atoms): 60 s on 16 vCPUs (AMD EPYC).", "RPBE single point in our DFT code, with a search for lower electronic states (122 atoms): 67 s on 16 vCPUs (AMD EPYC).", "HSE06-D3(BJ) single point in our DFT code, with a search for lower electronic states (122 atoms): 23 s on one H100.", "rev-vdW-DF2 single points on 2 structures in our DFT code, with a search for lower electronic states (122 atoms): 306 s on 16 vCPUs (Intel Xeon).", "RPBE single points on 2 structures in our DFT code, with a search for lower electronic states (122 atoms): 115 s on 16 vCPUs (AMD EPYC).", "HSE06-D3(BJ) single points on 2 structures in our DFT code, with a search for lower electronic states (122 atoms): 47 s on one H100.", "r²SCAN+rVV10 force constants by finite differences in our DFT code, 3 runs (122 atoms): 938 to 1,623 s each on 16 vCPUs (AMD EPYC, Intel Xeon).", "single points of a molecule or a capped cluster in HSE06-D3(BJ), ωB97M-V, r²SCAN+rVV10, in a triple-zeta basis, in our DFT code, 3 runs (19 atoms): 18 to 19 s each on 8 vCPUs (AMD EPYC).", "CCSD(T) of a molecule or a capped cluster in a triple-zeta basis, with MP2 in a quadruple-zeta one, in our DFT code, 3 runs (19 atoms): 88 to 132 s each on 16 vCPUs (AMD EPYC)."]}